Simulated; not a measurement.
{"property": "capture of carriers at a defect's level", "host": "monoclinic HfO₂", "formula": "HfO2", "space_group": "P2_1/c", "defect": "F on a site of O next to a vacancy of Hf", "symbol": "F_O–v_Hf", "level": "(+1/0)", "method": "Every value is calculated by DFT, and not measured, in our plane-wave PAW DFT code. Each is under its method's name: the screened hybrid HSE06; DD-r²SCAN, which is r²SCAN with a share of 1/ε∞ = 0.22 of unscreened exact exchange; the middle-range hybrid HISS; or plain r²SCAN, whose gap is too narrow. The cell has 144 sites, on r²SCAN's lattice, with one mean-value k-point and smooth cutoffs centred on 510 eV (HSE06 and HISS) and 570 eV (DD-r²SCAN and r²SCAN). Each charge's start came from a search of many sites, shapes and spins in r²SCAN and HSE06, on an earlier build. HSE06 relaxed those starts. To find two states that a downhill path joins, one charge's structure is then given the other charge and relaxed. Each method relaxed both states at those spins, and followed each along the line through the minima, with closed shells kept unpolarised. Lower electronic states were searched for at both minima's structures, and not at the other points. The points take a looser SCF tolerance than the default, which moved a test's energy by under 0.2 meV. Where the carrier leaves its orbital on the defect, the difference of the two curves is extended as a straight line. Levels have Kumagai and Oba's correction (Phys. Rev. B 89, 195205), and count from that method's own band edges. The ions beyond the cell are added, as a second vibration that a point charge displaces, to the relaxation energies, Huang–Rhys factors, light, barriers and cross-sections. Cross-sections follow Alkauskas, Yan and Van de Walle (Phys. Rev. B 90, 075202), on each method's anharmonic curves. All take HSE06's electron–phonon coupling with the bands within 26 meV of the edge, uncorrected for the cell's charge, and a point charge's Sommerfeld factor at HSE06's harmonic mean mass. That analysis is by our own code. There is no spin–orbit coupling, dispersion term, vibrational entropy or narrowing of the gap by vibrations.", "lab_check": {"result": "This kind missed most of the marks that were set before it was compared with measurements. Only its levels passed. The figures are HSE06's, mostly for Si, Ge and GaN, and no gate oxide or silicon nitride was checked.", "levels": "Passed in HSE06 and DD-r²SCAN, and missed in the other two. 55 of 57 were found, and missed by 0.13 eV on average (10% of the gap), and by up to 0.67. DD-r²SCAN's missed by 0.13, HISS's by 0.18 and r²SCAN's by 0.28. Differences within a host missed by 0.14 eV, which is 90% of their mean size, though those over 0.2 eV had the right sign in 93% of pairs. The only three in oxides (Ga₂O₃ and ZnO) were all about 0.4 eV too shallow (34 to 71% of their depth). HSE06's gaps of GaN and AlN are 8% too narrow, and the other hybrids' 5 to 16% too wide. Oxides' gaps may be further off.", "relaxation_energies": "Missed. 20 were too large by 0.17 eV on average (53% of the measured mean), as an offset and not a factor, and the other hybrids' were larger still. In GaN about 0.07 eV of that comes from how the measured ones are defined. Changes within a host were good to 28%, and those over 0.1 eV had the right sign in 96% of pairs. Ten phonon energies were 37% too low, largely as they leave out the ions beyond the cell.", "light": "Missed. All 16 energies were too low, by 0.45 eV on average (17%; DD-r²SCAN's missed by 12% and HISS's by 11%) and by up to 1.3 in ZnO, though changes over 0.2 eV within a host all had the right sign. Ten widths in GaN were within 11% on average, but their order was unreliable.", "cross_sections": "Missed badly. 30 of 44 got a value. The 16 that release under three times their relaxation energy were off by a median factor of 10, and by up to 10⁵. The other 14 were off by a median factor of about 6,000, and by up to 10¹⁰ or more, nearly all too low, as were all 7 at attractive centres.", "barriers": "Missed. The cross-sections' own had a value for only 11, which missed by 0.02 eV on average, or as much as their size. Of the 16 classical barriers on the curves, 8 were under 0.1 eV, and the rest were 0.12 to 2.3 eV. So a high barrier or a small cross-section here doesn't show that the real capture is slow."}, "known_error": "A random sample, of 69 levels of 25 defects, was repeated in HSE06 in a cell about twice as large, at one k-point. In gaps over 2 eV the levels moved by 0.3% of the gap on average, the relaxation energies by 1.5% of their mean and the barriers by 5% of theirs. In narrower gaps those were 1.3%, 7% and 27%, the last mostly in a few cases. Cross-sections typically moved under twofold, but at worst by over 10⁵ (in Ge). By the later, fuller set of those repeats, about one in nine distances between the minima, and one in seven Huang–Rhys factors, moved by 10% or more. Searching 26 crossings in all coordinates changed their barriers by about 20% of their mean, and lowered 5 by over 0.1 eV. In a small cell, VASP's HSE06 repeated 172 sums of the two relaxation energies to 0.3% of their mean in the wider gaps, and to 0.5% in the narrower. In one more it ended in another electronic state, and was 55% higher. A barrier that rests on an extended curve is rough. Searching 61 defects again, with three times the random moves, found a lower state at 7 of their 183 stable charges (4%).", "definitions": "Q is the mass-weighted distance along the straight line from the higher charge's minimum (x = 0) to the lower's (x = 1). A charge's relaxation energy is its energy at the other's structure above its own minimum. Its phonon energy is from the cell's curvature along Q about that minimum, and its Huang–Rhys factor counts the phonons in its relaxation. A barrier on the curves is the least classical energy at which the two states meet, with the carrier at its band's edge. Tunnelling or a crossing off the line can make a real activation energy far lower, and a repulsive centre's field adds to it. Marcus's is (released − λ)²/4λ, for the mean relaxation energy λ, where the two are within twofold. A capture is inverted if it releases more than the final charge's relaxation energy. Light's energies are vertical ones, between the level and that band's edge. They're given where they lie in the gap and both charges keep the carrier on the defect, and don't show that it glows. A width is at half height, for a Gaussian. It takes one vibration along the line for all those in the cell, and so is narrower than they would give wherever soft and stiff ones both take part. A cross-section is for direct capture by many phonons alone, into one final structure, and is the coefficient over √(3kT/m), with the density-of-states mass. It leaves out capture through excited or hydrogen-like states, other vibrations, Auger capture and light, so a real one can be far larger. The carrier is taken to be in its band, though many oxides trap holes by themselves. A host's atom between the sites, with an empty site beside it, has sometimes just swung aside by about 1 Å, with its bonds whole. A small v is a vacancy.", "notes_with_values_in_HSE06_unless_they_name_another_method": ["In this host HSE06 traps a hole with no defect, about 0.11 eV from its band's edge. So a defect binds one only by as much as its level is deeper than that.", "Some of these results are doubtful; see the notes after them."], "band_gap_eV": {"HSE06": 5.72, "DD-r²SCAN": 6.58, "HISS": 6.58, "r²SCAN": 4.59}, "level_above_valence_band_eV": {"HSE06": 0.78, "DD-r²SCAN": 1.25, "HISS": 1.28, "r²SCAN": 0.12}, "distance_between_the_minima_u½Å": {"HSE06": 3.19, "DD-r²SCAN": 3.21, "HISS": 3.25, "r²SCAN": 2.91}, "longest_move_of_an_atom_Å": {"HSE06": 0.2, "DD-r²SCAN": 0.2, "HISS": 0.21, "r²SCAN": 0.15}, "part_of_each_relaxation_energy_from_ions_beyond_the_cell_eV": 0.28, "states": [{"charge": 1, "net_spin_μB": 2, "structure_in_HSE06": "One O lies between the sites, with 1 O at 1.30 Å and 2 Hf at 2.37 to 2.89 Å. One F lies on a 3-fold site of O, with 2 Hf at 2.10 to 2.14 Å and 2 O at 2.46 to 2.54 Å. A 7-fold site of Hf is empty, 1.88 Å from the O and 2.11 Å from the F. A 3-fold site of O is empty, 1.03 Å from the O and 2.85 Å from the F. The two empty sites are 2.04 Å apart. Those two atoms are 2.76 Å apart.", "relaxation_is_a_rough_one_from_an_extended_curve_in": "HSE06, DD-r²SCAN and r²SCAN", "relaxation_energy_eV": {"HSE06": 1.18, "DD-r²SCAN": 1.29, "HISS": 1.4, "r²SCAN": 1.06}, "phonon_energy_meV": {"HSE06": 28, "DD-r²SCAN": 29, "HISS": 30, "r²SCAN": 25}, "Huang_Rhys_factor": {"HSE06": 35.0, "DD-r²SCAN": 38.0, "HISS": 41.0, "r²SCAN": 34.0}}, {"charge": 0, "net_spin_μB": 1, "structure_in_HSE06": "One O lies between the sites, with 1 O at 1.30 Å and 2 Hf at 2.37 to 2.88 Å. One F lies on a 3-fold site of O, with 2 Hf at 2.09 to 2.14 Å and 2 O at 2.45 to 2.54 Å. A 7-fold site of Hf is empty, 1.88 Å from the O and 2.13 Å from the F. A 3-fold site of O is empty, 1.04 Å from the O and 2.85 Å from the F. The two empty sites are 2.04 Å apart. Those two atoms are 2.76 Å apart.", "relaxation_energy_eV": {"HSE06": 1.52, "DD-r²SCAN": 1.53, "HISS": 1.59, "r²SCAN": 1.22}, "phonon_energy_meV": {"HSE06": 33, "DD-r²SCAN": 33, "HISS": 34, "r²SCAN": 32}, "Huang_Rhys_factor": {"HSE06": 41.0, "DD-r²SCAN": 41.0, "HISS": 42.0, "r²SCAN": 33.0}}], "electron_capture": {"reaction": "F_O–v_Hf(+1) + e⁻ → F_O–v_Hf(0)", "centre": "attractive", "energy_released_eV": {"HSE06": 4.94, "DD-r²SCAN": 5.33, "HISS": 5.29, "r²SCAN": 4.47}, "barrier_rests_on_an_extended_curve_in": "HSE06, DD-r²SCAN, HISS and r²SCAN", "barrier_on_the_curves_eV": {"r²SCAN": "2.3 to over 2.5, by where the extension begins"}, "Marcus's_barrier_eV": {"HSE06": 2.4, "DD-r²SCAN": "over 2.5", "HISS": 2.42, "r²SCAN": 2.42}, "emitted_light_eV": {"HSE06": 3.42, "DD-r²SCAN": 3.8, "HISS": 3.71, "r²SCAN": 3.24}, "its_width_at_0_K_eV": {"HSE06": 0.6, "DD-r²SCAN": 0.6, "HISS": 0.6, "r²SCAN": 0.52}, "doubts_on_the_cross_section": "In HSE06 the capture releases over three times its relaxation energy, where one vibration gives far too little, and other routes usually take over. The coupling along the line is very weak, as it is where symmetry forbids it, so other vibrations, or a band just past the edge, may carry the capture. An attractive centre often captures much faster through its hydrogen-like states.", "direct_multiphonon_cross_section_at_300_K_cm²": {"HSE06": "under 1e-24", "DD-r²SCAN": "under 1e-24", "HISS": "under 1e-24"}, "in_HSE06": {"coupling_eV_per_u½Å": 0.0024, "coupling_taken_at": "F_O–v_Hf(+1)", "Sommerfeld_factor_at_300_K": 10.0}}, "hole_capture": {"reaction": "F_O–v_Hf(0) + h⁺ → F_O–v_Hf(+1)", "centre": "neutral", "energy_released_eV": {"HSE06": 0.78, "DD-r²SCAN": 1.25, "HISS": 1.28, "r²SCAN": 0.12}, "barrier_rests_on_an_extended_curve_in": "HSE06, DD-r²SCAN and r²SCAN", "barrier_on_the_curves_eV": {"HSE06": 0.04, "DD-r²SCAN": 0.0, "HISS": 0.0}, "Marcus's_barrier_eV": {"HSE06": 0.06, "DD-r²SCAN": 0.0, "HISS": 0.01, "r²SCAN": 0.23}, "absorbed_light_that_frees_the_carrier_eV": {"HSE06": 2.3, "DD-r²SCAN": 2.78, "HISS": 2.87, "r²SCAN": 1.34}, "doubts_on_the_cross_section": "A value over 1.4e-14 cm² passes what s-wave scattering allows at 300 K, so it only shows that the capture is very fast.", "direct_multiphonon_cross_section_at_300_K_cm²": {"HSE06": 4.1e-15, "DD-r²SCAN": 1.6e-14, "HISS": 1.5e-14, "r²SCAN": 2.9e-18}, "its_range_among_the_hybrids_in_decades": 0.6, "in_HSE06": {"coupling_eV_per_u½Å": 0.022, "coupling_taken_at": "F_O–v_Hf(+1)", "Sommerfeld_factor_at_300_K": 1.0, "coefficient_at_300_K_cm³_per_s": 2.7e-08, "cross_section_cm²": {"150 K": 4.6e-15, "450 K": 3.9e-15}, "its_activation_energy_near_300_K_eV": 0.0}}, "agreement_between_methods": {"the_level_lies": {"in the gap's lower half": "HSE06, DD-r²SCAN, HISS and r²SCAN"}, "the_lower_barrier_on_the_curves_is": {"the hole's": "HSE06, DD-r²SCAN and HISS"}, "the_electron's_capture_is": {"inverted": "HSE06, DD-r²SCAN, HISS and r²SCAN"}, "the_hole's_capture_is": {"not inverted": "HSE06, DD-r²SCAN, HISS and r²SCAN"}, "range_of_λ_among_the_hybrids_as_percent_of_its_mean": 10}, "atoms_in_HSE06": {"orbital_that_takes_the_carrier": "By Löwdin's projections at x = 0.5 and one k-point, which can make like atoms differ, it has 55% on O3 (mostly p) and 25% on O11 (mostly p), and 6% on the half of the atoms that is furthest from the defect.", "bonds_and_near_distances_that_change_most_Å_from_+1_to_0": ["O3–O11 2.20 → 2.46", "Hf7–O3 2.235 → 2.069", "O11–Hf8 2.135 → 2.010", "Hf6–O10 2.203 → 2.297", "Hf7–O13 2.037 → 2.110", "Hf5–O12 2.124 → 2.194", "O3–Hf6 2.178 → 2.108", "O3–O6 3.983 → 4.047", "O3–F1 3.225 → 3.170", "O3–O5 2.758 → 2.790"], "shortest_distances_between_a_vacancy's_neighbours_Å": ["O–O 1.30 → 1.30 (2.79 in the perfect crystal)", "O–F 2.54 → 2.54 (2.57 in the perfect crystal)", "O–O 2.71 → 2.71 (2.53 in the perfect crystal)", "O–F 2.76 → 2.76 (2.83 in the perfect crystal)", "O–O 2.76 → 2.79 (2.57 in the perfect crystal)", "O–O 2.82 → 2.85 (2.65 in the perfect crystal)"], "columns": "atom | place at x = 0, in Å from the defect's middle | move to x = 1, in Å | moments at x = 0 and 1, in μB | Bader charges likewise", "nearest_atoms": ["O1 | 0.02 1.06 0.34 | 0.00 0.00 0.01 | 0.51 0.51 | -0.35 -0.35", "F1 | 0.80 -1.58 0.32 | 0.03 0.01 -0.01 | 0.00 0.00 | -0.79 -0.78", "O2 | -0.02 0.51 1.51 | 0.00 -0.01 0.00 | 0.40 0.40 | -0.46 -0.47", "Hf1 | 1.93 -3.16 -0.46 | 0.01 -0.01 0.00 | 0.00 0.00 | 2.80 2.79", "Hf2 | 1.58 -0.97 2.21 | 0.01 0.00 0.00 | 0.01 0.01 | 2.77 2.77", "Hf3 | 2.02 2.13 -0.34 | -0.01 0.00 0.00 | 0.01 0.01 | 2.75 2.75", "Hf4 | -0.65 1.72 -2.70 | -0.02 -0.03 0.01 | 0.00 0.00 | 2.74 2.74", "O3 | -1.84 -2.06 -1.48 | 0.11 -0.02 -0.02 | 0.64 0.00 | -0.92 -1.33", "O4 | 1.10 2.64 -2.14 | -0.01 -0.01 0.00 | 0.00 0.00 | -1.38 -1.38", "O5 | -2.09 0.68 -1.72 | -0.03 0.00 0.01 | 0.01 0.01 | -1.35 -1.35", "O6 | -2.70 0.75 1.20 | 0.00 0.01 0.00 | 0.00 0.00 | -1.36 -1.36", "O7 | -2.22 -2.16 1.31 | 0.00 0.01 -0.01 | 0.01 0.00 | -1.34 -1.34", "O8 | 3.02 -2.07 1.23 | 0.01 0.00 0.00 | 0.00 0.00 | -1.39 -1.39", "O9 | 0.75 3.60 0.32 | -0.01 0.00 0.00 | 0.03 0.03 | -1.34 -1.34", "Hf5 | -3.24 -3.08 -0.28 | 0.07 0.06 -0.10 | 0.00 0.00 | 2.77 2.77", "Hf6 | -2.75 -0.82 -3.03 | 0.01 -0.10 0.07 | 0.00 0.00 | 2.78 2.77", "Hf7 | -0.57 -3.53 -2.59 | -0.03 0.06 0.04 | 0.01 0.00 | 2.77 2.77", "O10 | -1.69 0.64 -4.29 | 0.00 -0.01 0.01 | 0.00 0.00 | -1.40 -1.40", "O11 | -3.87 -2.40 -2.27 | -0.18 0.06 0.02 | 0.27 0.00 | -1.21 -1.35", "O12 | -2.58 -4.63 1.00 | 0.01 0.02 -0.02 | 0.00 0.00 | -1.40 -1.40", "O13 | 0.63 -5.01 -3.30 | -0.01 -0.01 0.01 | 0.00 0.00 | -1.36 -1.37", "Hf8 | -5.66 -3.52 -2.57 | 0.00 0.02 0.01 | 0.02 0.00 | 2.78 2.77"]}, "curves_in_HSE06": {"columns": "x | Q in u½Å | the cell's energy in eV above its own minimum, of F_O–v_Hf(+1) | of F_O–v_Hf(0). Brackets mark a point that the curve leaves out, as one charge's electrons are changing their state there or before it, and a dash one that wasn't obtained.", "points": ["-1.59 | -5.08 | 2.601 | –", "-1.18 | -3.75 | 1.403 | –", "-0.78 | -2.48 | 0.605 | –", "-0.39 | -1.23 | 0.147 | (2.268)", "0.00 | 0.00 | 0.000 | 1.232", "0.25 | 0.80 | 0.059 | 0.701", "0.50 | 1.60 | 0.232 | 0.315", "0.75 | 2.39 | 0.503 | 0.080", "1.00 | 3.19 | (0.780) | 0.000", "1.33 | 4.25 | (0.949) | 0.146", "1.67 | 5.33 | (1.401) | 0.609", "2.01 | 6.41 | – | 1.410", "2.36 | 7.52 | – | 2.612"]}, "host_crystal": {"primitive_cell_Å": ["5.1136 0.0000 -0.0068", "0.0000 5.1816 0.0000", "-0.8647 0.0000 5.2237"], "supercell_matrix": [[-1, 2, -1], [1, 2, 1], [2, -1, -1]], "nearest_image_Å": 12.4, "means_over_directions_in_r²SCAN": {"optical_permittivity": 4.55, "static_permittivity": 17.6, "mean_longitudinal_optical_phonon_meV": 83}, "masses_of_one_band_and_valley_in_HSE06": {"electron": {"density_of_states": 1.6, "harmonic_mean": 1.3}, "hole": {"density_of_states": 3.1, "harmonic_mean": 2.7}}}, "notes_on_the_results": {"notes_with_values_in_HSE06_unless_they_name_another_method": ["This F_O–v_Hf(+1) lies 0.36 eV above the lowest that was found at that charge, and so is metastable. The level between the two charges' lowest states is at 1.14 eV from the valence band's edge.", "In r²SCAN the range of the electron's barrier includes an extension from a point at which two orbitals seem to mix, which tends to be too high.", "In r²SCAN the carrier changes its orbital on the defect between the minima. The curves keep to one orbital, so barriers beyond that change are less sure."]}, "run_times": ["HSE06 relaxation and search for lower electronic states in our DFT code, 4 runs (143 atoms): 31 to 75 s each on one H100.", "HSE06 in our DFT code: both charges' relaxations, the points of both curves, and the searches for lower electronic states (143 atoms): 330 s on one H100.", "HSE06 relaxation of the perfect supercell, and band edges in the primitive cell, in our DFT code (144 atoms): 19 s on one H200.", "HSE06 electron–phonon couplings with the band edges in our DFT code (143 atoms): 125 s on one H100.", "DD-r²SCAN in our DFT code: both charges' relaxations, the points of both curves, and the searches for lower electronic states (143 atoms): 415 s on one H100.", "DD-r²SCAN relaxation of the perfect supercell, and band edges in the primitive cell, in our DFT code (144 atoms): 26 s on one H200.", "HISS in our DFT code: both charges' relaxations, the points of both curves, and the searches for lower electronic states (143 atoms): 327 s on one H100.", "HISS relaxation of the perfect supercell, and band edges in the primitive cell, in our DFT code (144 atoms): 49 s on one H200.", "r²SCAN in our DFT code: both charges' relaxations, the points of both curves, and the searches for lower electronic states (143 atoms): 2,399 s on 32 vCPUs (AMD EPYC 9755).", "r²SCAN relaxation of the perfect supercell, and band edges in the primitive cell, in our DFT code (144 atoms): 21 s on 32 vCPUs (AMD EPYC)."]}